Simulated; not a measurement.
{"formula": "C28H30N4NiO8", "space_group": "P-1", "property": "relaxed structure and formation energy", "method": {"name": "r²SCAN+rVV10", "program": "dft", "known_error": "On molecular and organic crystals with hydrogen in our tests, none with a Hubbard U, it put 14 formation energies 0.1 eV per atom below their measured enthalpies, and made volumes 5% too small, on average. Its competing phases and elements may have used any of our builds. Put on one zero, their energies agreed within 0.13 meV per atom in nine of ten, but about one magnetic run in fifty ended in another state."}, "notes": ["DFT took every step of the relaxation. No distortion of lower symmetry was looked for, except any that an order of spins or orbitals brings, so the crystal may be unstable against one.", "The hull is built from a list of measured and predicted phases of these elements, in the same method. Most of those were relaxed by a learned potential and then loosely by DFT, which in a few left the potential's cell as it was.", "In our tests the cohesive energies of 22 transition metals missed by 0.4 eV per atom on average, and a compound carries its elements' errors in proportion.", "The formation energy leaves out zero-point energy, which matters with so much hydrogen, and in our tests those of compounds rich in N–H bonds lay 0.06 to 0.19 eV per atom below their measured enthalpies.", "The cohesive energy is relative to free atoms, and not to free molecules.", "An organic compound can lie far above the hull and still keep, since its bonds change only over high barriers.", "The groups are judged by their atoms' distances, and leave out bonds to metals.", "A label such as N1 counts that element's sites, in the structure's order.", "The formation energy is relative to N₂ molecules, H₂ molecules, ferromagnetic fcc Ni, graphite and O₂ molecules.", "Our list of phases has no other structure of this formula, so none was compared.", "Without a U, the gap in r²SCAN+rVV10 of a compound with moments on an open d shell can be several times too narrow.", "r²SCAN+rVV10 can choose the wrong magnetic order, or give one to a crystal that really has none."], "caution": "Some of these results are doubtful; see the notes after them.", "values": {"formation_energy_eV_per_atom": -0.314, "energy_above_hull_meV_per_atom": 142, "cohesive_energy_eV_per_atom": 5.0, "band_gap_eV": 2.16, "gap_is_direct": false, "least_direct_gap_eV": 2.18, "density_g_per_cm3": 1.54, "volume_Å3_per_atom": 9.26, "magnetic_order": "ferromagnetic", "kind_of_order_is_decided_in_this_method": false, "net_moment_μB_per_formula_unit": 2.0, "covalent_groups_of_non_metals_per_formula_unit": {"C6H6N2O": 2, "C8H7O2": 2, "H2O": 2}, "dimensions_of_bonding": 0, "is_polar": false, "nearest_neighbours_Å": {"H–O": 0.97, "N–H": 1.02, "H–C": 1.08, "C–O": 1.25, "N–C": 1.33, "C–C": 1.38, "N–Ni": 2.06}, "neighbours": {"N1": "2 C at 1.33 and 1.34 Å (119° apart) and 1 Ni at 2.06 Å", "N2": "2 H at 1.02 Å (116° apart) and 1 C at 1.33 Å", "H1, H2, H3, H5, H6, H7, H10, H11, H12, H14 and H15": "1 C at 1.08 to 1.10 Å", "H4": "1 O at 1.00 Å, facing 1 O at 1.62 Å (O–H···O 165°)", "H8 and H13": "1 N at 1.02 Å, facing 1 O at 1.86 to 1.89 Å (N–H···O 156 to 160°)", "H9": "1 O at 0.97 Å, facing 1 O at 1.91 Å (O–H···O 163°)", "Ni": "2 N at 2.06 Å and 4 O (2 at 2.06 and 2 at 2.08 Å) [NiN₂O₄ octahedron, angles 86 to 94°]", "C1, C3, C4, C9, C11 and C13": "1 H at 1.08 Å and 2 C at 1.38 to 1.40 Å (C–C–C 119 to 121°)", "C2": "2 O at 1.27 Å (124° apart) and 1 C at 1.49 Å", "C5 and C6": "1 H at 1.08 Å, 1 N at 1.33 to 1.34 Å and 1 C at 1.39 Å (N–C–C 122 to 123°)", "C7, C8 and C12": "3 C at 1.39 to 1.50 Å", "C10": "1 O at 1.25 Å, 1 N at 1.33 Å and 1 C at 1.49 Å", "C14": "3 H (2 at 1.09 and 1 at 1.10 Å) and 1 C at 1.50 Å", "O1 and O4": "1 C at 1.25 to 1.27 Å", "O2": "1 C at 1.27 Å and 1 Ni at 2.06 Å (C–O–Ni 124°)", "O3": "2 H at 0.97 and 1.00 Å (107° apart) and 1 Ni at 2.08 Å"}, "lowest_mixture_of_other_formulas": [{"formula": "NH3·H2O", "space_group": "Pbca", "share_of_atoms": 0.394, "formation_energy_eV_per_atom": -0.675}, {"formula": "C", "share_of_atoms": 0.387}, {"formula": "H2O", "space_group": "R-3", "share_of_atoms": 0.169, "formation_energy_eV_per_atom": -1.067, "structure_is_from": "the Materials Project"}, {"formula": "CH4", "space_group": "I-43m", "share_of_atoms": 0.035, "formation_energy_eV_per_atom": -0.258, "structure_is_from": "the Materials Project"}, {"formula": "Ni", "share_of_atoms": 0.014}], "energy_above_that_mixture_meV_per_atom": 142}, "structure": {"cell": {"a": 7.703, "b": 9.603, "c": 9.611, "alpha": 77.8, "beta": 85.56, "gamma": 71.1}, "sites": [["N", "2i", 0.0041, 0.7835, 0.0836], ["N", "2i", 0.3428, 0.5617, 0.8514], ["H", "2i", 0.0205, 0.8276, 0.4818], ["H", "2i", 0.0211, 0.6096, 0.7393], ["H", "2i", 0.1726, 0.25, 0.6605], ["H", "2i", 0.2221, 0.8953, 0.8297], ["H", "2i", 0.2487, 0.4643, 0.2956], ["H", "2i", 0.2496, 0.1728, 1.002], ["H", "2i", 0.2552, 0.722, 0.1792], ["H", "2i", 0.2413, 0.6474, 0.7955], ["H", "2i", 0.3561, 0.848, 0.9604], ["H", "2i", 0.3508, 0.7396, 0.4512], ["H", "2i", 0.4179, 0.0769, 0.215], ["H", "2i", 0.3928, 0.839, 0.6449], ["H", "2i", 0.4414, 0.5916, 0.8916], ["H", "2i", 0.4468, 0.3872, 0.6068], ["H", "2i", 0.464, 0.7969, 0.2934], ["Ni", "1a", 0, 0, 0], ["C", "2i", 0.0157, 0.4992, 0.7905], ["C", "2i", 0.0607, 0.0885, 0.2648], ["C", "2i", 0.1173, 0.1703, 0.4826], ["C", "2i", 0.136, 0.5418, 0.2301], ["C", "2i", 0.1408, 0.6841, 0.1653], ["C", "2i", 0.1415, 0.2562, 0.9364], ["C", "2i", 0.1576, 0.3965, 0.8759], ["C", "2i", 0.1847, 0.1216, 0.3559], ["C", "2i", 0.225, 0.2153, 0.5613], ["C", "2i", 0.3251, 0.4281, 0.9096], ["C", "2i", 0.3627, 0.117, 0.3115], ["C", "2i", 0.4011, 0.2165, 0.5145], ["C", "2i", 0.4685, 0.1657, 0.3893], ["C", "2i", 0.4854, 0.7302, 0.4016], ["O", "2i", 0.1098, 0.8461, 0.7231], ["O", "2i", 0.131, 0.0027, 0.1779], ["O", "2i", 0.2604, 0.932, 0.9086], ["O", "2i", 0.4424, 0.3311, 0.9909]], "relaxed_in": "r²SCAN+rVV10", "before_relaxation": {"source": "a measured one from the Crystallography Open Database", "space_group": "P-1", "cell": {"a": 7.732, "b": 9.733, "c": 9.82, "alpha": 78.44, "beta": 86.48, "gamma": 71.66}, "sites": [["N", "2i", 0.0016, 0.7861, 0.0886], ["N", "2i", 0.3379, 0.5599, 0.8553], ["H", "2i", 0.0006, 0.821, 0.4963], ["H", "2i", 0.0188, 0.5875, 0.7521], ["H", "2i", 0.1816, 0.2488, 0.6356], ["H", "2i", 0.228, 0.897, 0.845], ["H", "2i", 0.2326, 0.4843, 0.2847], ["H", "2i", 0.2378, 0.1888, 0.9869], ["H", "2i", 0.2385, 0.7177, 0.1837], ["H", "2i", 0.252, 0.628, 0.807], ["H", "2i", 0.342, 0.863, 0.958], ["H", "2i", 0.3686, 0.7349, 0.4537], ["H", "2i", 0.407, 0.0851, 0.2302], ["H", "2i", 0.4145, 0.8376, 0.6407], ["H", "2i", 0.425, 0.586, 0.89], ["H", "2i", 0.4556, 0.3664, 0.6063], ["H", "2i", 0.4565, 0.7967, 0.3166], ["Ni", "1a", 0, 0, 0], ["C", "2i", 0.0139, 0.4938, 0.7921], ["C", "2i", 0.0577, 0.0945, 0.2599], ["C", "2i", 0.1171, 0.1755, 0.4742], ["C", "2i", 0.1356, 0.5489, 0.2298], ["C", "2i", 0.1382, 0.6893, 0.1687], ["C", "2i", 0.1425, 0.2557, 0.9319], ["C", "2i", 0.1561, 0.3945, 0.8746], ["C", "2i", 0.1826, 0.1269, 0.3513], ["C", "2i", 0.2262, 0.2184, 0.5528], ["C", "2i", 0.3235, 0.4274, 0.9092], ["C", "2i", 0.3601, 0.1203, 0.3104], ["C", "2i", 0.4019, 0.2169, 0.51], ["C", "2i", 0.4678, 0.166, 0.3886], ["C", "2i", 0.4813, 0.7325, 0.4059], ["O", "2i", 0.1112, 0.8421, 0.7288], ["O", "2i", 0.1275, 0.0107, 0.1742], ["O", "2i", 0.2598, 0.9291, 0.9154], ["O", "2i", 0.4417, 0.3325, 0.9863]]}}, "measured": ["Measured at 99 K: a = 7.732 Å, b = 9.733 Å, c = 9.820 Å, α = 78.44°, β = 86.48° and γ = 71.66° (Acta Crystallographica E, 2010; COD 2225713). The relaxed volume is 4.3% smaller. In the measured cell, the relaxed fractional coordinates put every atom but H within 0.09 Å of its measured place, and every H within 0.26 Å. A measured place of H is often rough, above all where it was found with X-rays, which hardly see H and put it too near the atom that it is bonded to."], "notes_on_the_results": {"notes": ["The strongest bonds, judged by their lengths, form separate NiC₂₈O₈N₄H₃₀ groups, and the shortest contact between those is H–O at 1.86 Å. Between atoms other than H it is N–O at 2.82 Å.", "Started from a learned potential's guess instead, DFT ends with 62 of the 71 atoms over 0.15 Å from the places that are given, by up to 1.61 Å for H, in a cell that is strained by up to 12%. That is 44 meV higher for all 71 atoms together, though on another k-mesh.", "The magnetic order is undecided, since the lowest states are too close to rank with confidence. The spins lie 7.7 Å or more apart and hardly couple, so they would be paramagnetic at all but the lowest temperatures.", "The band gap is indirect, from the zone-boundary point k = (0.5, 0.5, 0.5) to Γ. Both edges of the gap belong to the majority spin. The least direct gap within one spin lies at the zone-boundary point k = (0, 0.5, 0). Here k is in the reciprocal axes of the conventional cell."]}, "run_times": {"relaxation_and_ground_state": ["The learned potential PET-OMat, first guess at the structure, which DFT may not use (71 atoms): 63 s on 4 vCPUs (AMD EPYC).", "r²SCAN+rVV10 single point, 33 runs: from 7 s (71 atoms, 12 k-points, light settings) to 49 s (71 atoms, 18 k-points, spin-polarised) on 16 vCPUs, summing to 10 min.", "r²SCAN+rVV10 relaxation, 9 runs (spin-polarised): from 24 s (71 atoms, 3×3×3 k-mesh, 2 steps) to 2.9 min (142 atoms, 36 k-points, 2 steps) on 16 vCPUs, summing to 11 min.", "r²SCAN+rVV10 single point with band energies, 2 runs (71 atoms, 72 k-points, spin-polarised): 2.0 min (bands at 37 k-points) and 3.2 min (bands at 80 k-points) on 16 vCPUs (Intel Xeon).", "Together these used 7.2 vCPU-hours."]}}